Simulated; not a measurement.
{"layers_of": "NH3", "formula": "H3N", "series": "Only the coverage changes.", "face": "Ni(111)", "about": "Part of a network of reactions for the thermal atomic layer deposition of Ni on itself. The slab was cut from the crystal at rev-vdW-DF2's lattice (a = 3.497 Å), and is 6.1 Å thick, with its lowest 50% of atoms held. It's a magnet in rev-vdW-DF2, with up to 0.7 μB on an atom, and the learned potentials that proposed its structures take no spin. In rev-vdW-DF2's tests of this slab with Cl, CO and an adatom, a finer k-mesh than the energies' moved an energy of adsorption by up to 0.01 eV (0.8%), a wider cell (where the site was the same) by 0.007 eV (0.4%), and more held layers by 0.01 eV (0.6%), where the percentages are of those energies' mean size. r²SCAN+rVV10 makes the clean slab a stronger magnet than rev-vdW-DF2 does (0.81 μB an atom against 0.65), and can stand apart on it: counted from CH₄ and H₂, it puts a C atom 0.48 eV higher, against at most 0.13 on the pure metals without spin.", "method": "Plane-wave PAW DFT in our DFT code. rev-vdW-DF2 made the structures and vibrations, from starts that learned potentials proposed, and r²SCAN+rVV10, optB88-vdW and RPBE are single points on those structures. optB88-vdW is close kin to rev-vdW-DF2, so their agreement shows little. RPBE has no dispersion, so it binds large fragments too weakly, to the slab and to each other. A star marks what is adsorbed. Energies are electronic, with no zero-point energy unless they say so. PET-MAD ran with D3 dispersion. The slab is Ni64, with its lowest 32 atoms held, in a cell of 0.85 nm² by 22.5 Å, with a dipole correction. Its k-mesh is 2×2 shifted for structures and 3×3 shifted for energies, which are extrapolated from a Gaussian smearing of 0.2 eV. Each energy had a search for lower electronic states. rev-vdW-DF2's also tested for a magnet, and the other methods have spin only where it found one. Each layer is the lowest that was found with every copy whole and touching the slab, and with no atom of the slab over about 1.8 Å from its site. It has to repeat with the cell, so an order that doesn't fit is missed. Copies may not come within bonding distance, of about 1.25 single bonds, except by metal, Si or B atoms, or as bare P. Nothing here tests a layer against breaking up, or against a compound of the film.", "known_errors": ["Against 9 binding energies of H, O and small molecules on Ru, Rh and Ir, derived from measurements, the mean absolute error was 0.33 eV (29% of the mean size) in rev-vdW-DF2, 0.49 (43%) in r²SCAN+rVV10, 0.33 (29%) in optB88-vdW and 0.29 (25%) in RPBE. In rev-vdW-DF2, all of them were too strong. RPBE's error is mostly that of NH₃ and two alkanes, which it binds too weakly or not at all. In rev-vdW-DF2, 7 differences between them of over 0.2 eV (0.61 on average) were 25% off, and 100% had the right sign. So rev-vdW-DF2 missed our pass mark (0.2 eV and 25%, with differences under 50% off and 85% right in sign). Trends between faces are barely tested. No measured case had a halogen, a precursor or a large ligand, or was on Mo or a compound.", "Against the 7 densest layers seen in vacuum on Ru and Rh, the mean absolute error was 0.10 of a layer (17% of the mean size) in rev-vdW-DF2, 0.14 (23%) in r²SCAN+rVV10, 0.10 (17%) in optB88-vdW and 0.08 (14%) in RPBE. Ours end where one more molecule binds by under 30 kT, partly at assumed temperatures, and Cl's and Br's were 56% and 31% too dense in rev-vdW-DF2, though slow sticking may limit the measured ones. Against 2 measured falls of binding with coverage on Ru, the mean absolute error was 0.18 eV (41% of the mean size) in rev-vdW-DF2, 0.15 (34%) in r²SCAN+rVV10, 0.18 (40%) in optB88-vdW and 0.07 (16%) in RPBE. So rev-vdW-DF2 met our pass mark (20% in the layers, and 0.2 eV and 50% in the falls). No measured case was of a large ligand, or on Mo or a compound.", "For 42 random fragments and faces, a search twice as long from another seed differed by 0.010 eV a copy on average over 216 counts (4% of their mean change with coverage), and 0.24 at worst, where no atom of the slab had moved by over 0.8 Å. Where one had, it was 0.037 eV a copy on average over 69 counts (11% of their mean change with coverage), and 0.23 at worst.", "In 54 random cases with no spin in the narrower cells, VASP's r²SCAN+rVV10 gave the changes in a copy's mean energy with coverage within 0.011 eV of this program's on average (2.4% of their mean size), and 0.05 eV at worst."], "search": "At each count the learned potential PET-MAD began 80 to 96 relaxations, of ordered and random arrangements and of changes to the lowest. Another learned potential also ranked the lowest, with short anneals. DFT relaxed up to 4 of each count, and a lower one may exist.", "reaction": "NH3(g) → NH3*", "how_to_read": "A further copy's energy is the mean for those added since the row before. Structures have z from the clean slab's highest atom, and leave out H. Distances between copies leave out H. Only the last listed copy vibrates, with everything else still, and it needn't be a typical one.", "clean_face_in_rev-vdW-DF2": {"sides_Å": [[9.89, 0.0], [-4.95, 8.57]], "repeats_of_its_smallest_cell": 16, "work_function_eV": 5.33, "highest_atoms_Å": "Ni 1.24 0.71 -2.00; Ni 0.00 2.85 -2.00; Ni -1.23 5.00 -2.00; Ni -2.47 7.14 -2.00; Ni 3.71 0.71 -2.00; Ni 2.48 2.85 -2.00; Ni 1.24 4.99 -2.00; Ni 0.00 7.14 -2.00; Ni 6.18 0.71 -2.00; Ni 4.95 2.85 -2.00; Ni 3.71 4.99 -2.00; Ni 2.48 7.14 -2.00; Ni 8.66 0.71 -2.00; Ni 7.42 2.85 -2.00; Ni 6.18 4.99 -2.00; Ni 4.95 7.14 -2.00; Ni 0.00 0.00 0.00; Ni -1.23 2.14 0.00; Ni -2.47 4.28 0.00; Ni -3.71 6.42 0.00; Ni 2.47 0.00 0.00; Ni 1.24 2.14 0.00; Ni 0.00 4.28 0.00; Ni -1.23 6.42 0.00; Ni 4.95 0.00 0.00; Ni 3.71 2.14 0.00; Ni 2.47 4.28 0.00; Ni 1.24 6.42 0.00; Ni 7.42 0.00 0.00; Ni 6.18 2.14 0.00; Ni 4.95 4.28 0.00; Ni 3.71 6.42 0.00"}, "layers": [{"copies": 1, "per_nm²": 1.2, "each_further_copy_eV": {"rev-vdW-DF2": -0.98, "r²SCAN+rVV10": -1.05, "optB88-vdW": -0.99, "RPBE": -0.47, "range": "0.58 eV, 66% of their mean size (0.07 eV without RPBE)", "signs": "agree"}, "in_rev-vdW-DF2": {"copies_by_their_bonds": {"N to 1 Ni": 1}, "bonds_to_the_slab_Å": {"N–Ni": "2.01"}, "mean_bader_charge_e": 0.14, "work_function_eV": 4.24, "moment_of_the_cell_μB": {"clean": 41.45, "with_it": 41.21}, "largest_move_of_a_slab_atom_Å": 0.17, "the_last_copy's_wavenumbers_cm-1": "32 107 113 332 573 575 1150 1580 1580 3313 3428 3429", "structure_Å": "N -1.23 2.14 2.18"}}, {"copies": 2, "per_nm²": 2.4, "each_further_copy_eV": {"rev-vdW-DF2": -0.76, "r²SCAN+rVV10": -0.85, "optB88-vdW": -0.77, "RPBE": -0.24, "range": "0.61 eV, 93% of their mean size (0.09 eV without RPBE)", "signs": "agree"}, "mean_of_all_copies_eV": {"rev-vdW-DF2": -0.87, "r²SCAN+rVV10": -0.95, "optB88-vdW": -0.88, "RPBE": -0.36}, "in_rev-vdW-DF2": {"copies_by_their_bonds": {"N to 1 Ni": 2}, "bonds_to_the_slab_Å": {"N–Ni": "2.02"}, "to_the_nearest_other_copy_Å": "4.45", "mean_bader_charge_e": 0.1, "work_function_eV": 3.42, "moment_of_the_cell_μB": {"clean": 41.45, "with_it": 41.0}, "largest_move_of_a_slab_atom_Å": 0.16, "the_last_copy's_wavenumbers_cm-1": "103 108 117 323 552 557 1106 1571 1576 3298 3419 3427", "structure_Å": "N 8.59 2.09 2.17; N 2.56 4.32 2.17"}}, {"copies": 3, "per_nm²": 3.5, "each_further_copy_eV": {"rev-vdW-DF2": -0.57, "r²SCAN+rVV10": -0.67, "optB88-vdW": -0.58, "RPBE": -0.04, "range": "0.63 eV, 135% of their mean size (0.10 eV without RPBE)", "signs": "agree"}, "mean_of_all_copies_eV": {"rev-vdW-DF2": -0.77, "r²SCAN+rVV10": -0.86, "optB88-vdW": -0.78, "RPBE": -0.25}, "in_rev-vdW-DF2": {"copies_by_their_bonds": {"N to 1 Ni": 3}, "bonds_to_the_slab_Å": {"N–Ni": "2.02 to 2.03"}, "to_the_nearest_other_copy_Å": "4.56", "mean_bader_charge_e": 0.07, "work_function_eV": 2.87, "moment_of_the_cell_μB": {"clean": 41.45, "with_it": 40.78}, "largest_move_of_a_slab_atom_Å": 0.15, "the_last_copy's_wavenumbers_cm-1": "92 110 114 312 529 541 1075 1559 1569 3283 3405 3424", "structure_Å": "N 8.58 2.00 2.17; N 2.64 4.27 2.17; N -1.31 6.56 2.17"}}, {"copies": 4, "per_nm²": 4.7, "each_further_copy_eV": {"rev-vdW-DF2": -0.47, "r²SCAN+rVV10": -0.5, "optB88-vdW": -0.48, "RPBE": 0.05, "range": "0.55 eV, 147% of their mean size (0.03 eV without RPBE)", "signs": "differ, but only by RPBE's"}, "mean_of_all_copies_eV": {"rev-vdW-DF2": -0.69, "r²SCAN+rVV10": -0.77, "optB88-vdW": -0.7, "RPBE": -0.18}, "in_rev-vdW-DF2": {"copies_by_their_bonds": {"N to 1 Ni": 4}, "bonds_to_the_slab_Å": {"N–Ni": "2.03"}, "to_the_nearest_other_copy_Å": "4.94", "mean_bader_charge_e": 0.03, "work_function_eV": 2.63, "moment_of_the_cell_μB": {"clean": 41.45, "with_it": 40.91}, "largest_move_of_a_slab_atom_Å": 0.14, "the_last_copy's_wavenumbers_cm-1": "79 112 117 308 520 523 1046 1555 1556 3266 3405 3405", "structure_Å": "N 3.72 2.13 2.17; N -3.70 6.42 2.17; N 8.67 2.13 2.17; N 1.25 6.42 2.17"}}, {"copies": 5, "per_nm²": 5.9, "each_further_copy_eV": {"rev-vdW-DF2": 0.0, "r²SCAN+rVV10": -0.24, "optB88-vdW": -0.04, "RPBE": 0.64, "range": "0.88 eV, 383% of their mean size (0.24 eV without RPBE)", "signs": "differ, but only by RPBE's"}, "mean_of_all_copies_eV": {"rev-vdW-DF2": -0.56, "r²SCAN+rVV10": -0.66, "optB88-vdW": -0.57, "RPBE": -0.01}, "in_rev-vdW-DF2": {"copies_by_their_bonds": {"N to 1 Ni": 5}, "bonds_to_the_slab_Å": {"N–Ni": "2.05 to 2.06"}, "to_the_nearest_other_copy_Å": "3.09 to 4.04", "mean_bader_charge_e": -0.01, "work_function_eV": 2.52, "moment_of_the_cell_μB": {"clean": 41.45, "with_it": 40.7}, "largest_move_of_a_slab_atom_Å": 0.14, "the_last_copy's_wavenumbers_cm-1": "114 152 220 272 484 492 1042 1540 1572 3218 3342 3373", "structure_Å": "N -1.14 6.46 2.18; N 4.00 1.94 2.17; N 2.45 4.61 2.17; N 4.97 8.21 2.17; N -1.52 2.33 2.17"}}, {"copies": 6, "per_nm²": 7.1, "each_further_copy_eV": {"rev-vdW-DF2": 0.08, "r²SCAN+rVV10": -0.06, "optB88-vdW": 0.05, "RPBE": 0.75, "range": "0.81 eV, 345% of their mean size (0.14 eV without RPBE)", "signs": "differ"}, "mean_of_all_copies_eV": {"rev-vdW-DF2": -0.45, "r²SCAN+rVV10": -0.56, "optB88-vdW": -0.47, "RPBE": 0.11}, "in_rev-vdW-DF2": {"copies_by_their_bonds": {"N to 1 Ni": 6}, "bonds_to_the_slab_Å": {"N–Ni": "2.06 to 2.08"}, "to_the_nearest_other_copy_Å": "2.99", "mean_bader_charge_e": -0.03, "work_function_eV": 2.52, "moment_of_the_cell_μB": {"clean": 41.45, "with_it": 40.73}, "largest_move_of_a_slab_atom_Å": 0.14, "the_last_copy's_wavenumbers_cm-1": "109 177 228 254 455 483 1029 1531 1567 3199 3329 3352", "structure_Å": "N 2.44 4.47 2.19; N 2.68 8.51 2.19; N -0.85 6.48 2.18; N -3.83 6.28 2.19; N 1.12 1.78 2.18; N 5.95 2.42 2.18"}}], "denser_layers": "With 7 copies DFT's relaxations left no such layer: a copy rose out of contact with the slab (3 starts). So the last row is where the search ended, and a real layer may saturate before or after it.", "lower_structures": ["In rev-vdW-DF2, with 6 in the cell, a start in which a copy rose out of contact with the slab ended 0.53 eV a cell lower, so that layer is at best metastable."], "whether_the_methods_agree_on_further_copies": {"margin_eV": 0.05, "on_each_member's_sign": {"agree": 2, "disagree": 2, "too_close_to_tell": 2}, "on_each_pair's_order": {"agree": 15, "disagree": 0}}, "at_equilibrium": {"about": "Which of these counts, or none, has the lowest free energy under 10 Pa of NH3 as an ideal gas. Every copy is given the last one's harmonic vibrations, or the nearest row's where that copy isn't bound as most are, with modes under 50 cm⁻¹ raised to that. The entropy of their arrangement is left out, so it's rough, and it says nothing of how fast the layer forms, or of whether it reacts instead.", "°C": [200, 300, 400], "copies": {"rev-vdW-DF2": [0, 0, 0], "r²SCAN+rVV10": [0, 0, 0], "optB88-vdW": [0, 0, 0], "RPBE": [0, 0, 0]}, "the_next_lowest_in_rev-vdW-DF2": ["1, at +0.14 eV a cell", "1, at +0.35 eV a cell", "1, at +0.56 eV a cell"]}, "run_times": ["a search for a fragment's layers with the learned potential PET-MAD (96 atoms): 1,598 s on 16 vCPUs (AMD EPYC).", "anneals by molecular dynamics, and relaxations with a learned potential, and not DFT, 7 runs (68 to 92 atoms): 91 to 173 s each on one shared H100.", "relaxations with a learned potential, and not DFT, 7 runs (68 to 92 atoms): 1 to 3 s each on one shared H100.", "rev-vdW-DF2 relaxation of a slab in our DFT code, 26 runs (64 to 92 atoms): 78 to 818 s each on 16 vCPUs (AMD EPYC, Intel Xeon).", "rev-vdW-DF2 single point on a slab in our DFT code, with a search for lower electronic states, 8 runs (64 to 88 atoms): 144 to 616 s each on 16 vCPUs (AMD EPYC, Intel Xeon).", "r²SCAN+rVV10 single point on a slab in our DFT code, with a search for lower electronic states, 7 runs (64 to 88 atoms): 376 to 1,080 s each on 16 vCPUs (AMD EPYC, Intel Xeon).", "optB88-vdW single point on a slab in our DFT code, with a search for lower electronic states, 7 runs (64 to 88 atoms): 135 to 265 s each on 16 vCPUs (AMD EPYC, Intel Xeon).", "RPBE single point on a slab in our DFT code, with a search for lower electronic states, 7 runs (64 to 88 atoms): 110 to 316 s each on 16 vCPUs (AMD EPYC, Intel Xeon).", "rev-vdW-DF2 force constants of an adsorbate by finite differences in our DFT code, 6 runs (68 to 88 atoms): 436 to 1,138 s each on 16 vCPUs (AMD EPYC, Intel Xeon)."]}